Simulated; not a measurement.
{"formula": "GdYCF2", "space_group": "P3m1", "property": "Mössbauer parameters", "of": {"nucleus": "155Gd"}, "method": {"name": "r²SCAN", "program": "dft", "known_error": "In our tests its isomer shifts missed 17 measured ones by 0.02 mm/s on average, of a range of 0.7."}, "notes": ["The parameters are for atoms at rest. Velocities are for the γ ray of 86.5 keV. The coupling is eQVzz, for the ground level's tabulated quadrupole moment Q of +1270 mb (Stone, IAEA, INDC(NDS)-0833, 2021).", "The isomer shift is against a source in SmPd₃, from the density at the nucleus by a straight line that is fitted to the measured shifts of 17 sites. Thirteen of those sites are in closely related silicides, and none is in an oxide. In our tests on three metals, Vzz was 0.4 to 1.6 times the measured one.", "Spin–orbit coupling is left out, which can move the gradients at and beside Gd. In our tests it moved some heavy elements' by next to nothing, and Bi's in Bi₂Se₃ by over half.", "The gradients are those of the magnetic state, whose order, uneven filling of the orbitals or slight distortion can give a site a gradient or an asymmetry that the structure's symmetry forbids.", "The remaining notes are on the crystal's structure and ground state.", "The gap in r²SCAN is typically 20 to 30% too narrow, by our tests.", "r²SCAN can choose the wrong magnetic order, or give one to a crystal that really has none."], "structure": {"cell": {"a": 3.693, "c": 6.382}, "sites": [["Gd", "1a", 0, 0, 0], ["Y", "1b", "1/3", "2/3", 0.4287], ["C", "1c", "2/3", "1/3", 0.213], ["F", "1a", 0, 0, 0.5916], ["F", "1b", "1/3", "2/3", 0.8167]], "relaxed_in": "r²SCAN", "starting_structure": "a calculated one from the Open Quantum Materials Database"}, "values": {"sites": {"Gd": {"isomer_shift_mm_per_s": 0.46, "quadrupole_coupling_mm_per_s": 2.64, "Vzz_1e21_V_per_m2": 6.01, "asymmetry": 0.01, "Vzz_axis": "along c (towards a neighbouring F)"}}}, "ground_state": {"method": "r²SCAN", "program": "dft", "energy_above_hull_meV_per_atom": 1, "magnetic_order": "antiferromagnetic"}, "notes_on_the_results": {"notes": ["No hyperfine field is given, since in our tests at Eu and Gd its contact part was 3 to 8 times the whole measured field."]}, "run_times": {"this_property": ["r²SCAN single point with electric field gradients (10 atoms, 288 k-points, spin-polarised): 47 s on 16 vCPUs (Intel Xeon)."]}}